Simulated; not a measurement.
{"formula": "La5Ag", "space_group": "Cm", "property": "orbital make-up of the electronic states", "method": {"name": "r²SCAN, with Löwdin's projections of the states", "program": "our DFT code", "known_error": "In our tests on 61 crystals, our DFT code and VASP agreed within 0.05 eV on a centre and 1 point on a share nine times in ten, but another choice of orbitals often changes a share by 10 to 60% of itself, and typically moves a centre by 0.1 eV, or by 0.3 for an early metal's d and 0.7 for a metal's p."}, "notes": ["Our DFT code projects the states on free atoms' orbitals, made orthogonal by Löwdin's method, and our own script averages over energy, so counts and shares are approximate.", "A shell's centre is the mean energy of the middle 80% of its filled states, over all its element's atoms, and its marks are the means around their 10% and 90% points. Its count includes its share of the bonds, so a formally empty shell has one too.", "Energies are from the Fermi level, and states are counted down to −12 eV, or −17 for La 5d. A shell may have gaps between its marks, so its centre is a mean and needn't be a level. Weight in a distant band can pull a mark far out, and the centre too.", "Densities of states are of both spins, and are converged to about 5%, except beside narrow peaks and in dips. Those at the Fermi level are averaged over about 0.1 eV, so beside a steep edge they take in its tail.", "The rest of the states lies in shells that aren't named, such as most elements' outer s, or in no orbital, as between the atoms. Most metals' empty p shells aren't projected on, so their neighbours' counts and shares take in part of that weight.", "The d shell of La is wide enough to take in part of the neighbours' states, so its weight in the filled states and at the Fermi level can be too high.", "The f shell of La is empty in the free atom, so its count is mixed in from other states, and its weight in the filled states and at the Fermi level depends much on the projection.", "The remaining notes are on the crystal's structure and ground state.", "The crystal's structure is within 0.1 Å of space group C2/m.", "r²SCAN can give a metal moments that are too large, or that the real one lacks, and can choose the wrong order."], "structure": {"cell": {"a": 12.935, "b": 3.853, "c": 9.069, "beta": 111.83}, "sites": [["La", "2a", 0, 0, 0], ["La", "2a", 0.0297, 0, 0.4416], ["La", "2a", 0.3092, 0, 0.1655], ["La", "2a", 0.3408, 0, 0.6102], ["La", "2a", 0.6695, 0, 0.8032], ["Ag", "2a", 0.6712, 0, 0.3064]], "relaxed_in": "r²SCAN", "starting_structure": "a calculated one from the Alexandria database"}, "values": {"filled_shells": {"La 5d": {"electrons_per_atom": 2.3, "centre_eV": -0.93, "lower_mark_eV": -2.3, "upper_mark_eV": -0.2}, "La 4f": {"electrons_per_atom": 0.1, "centre_eV": -0.66, "lower_mark_eV": -2.5, "upper_mark_eV": -0.1}, "Ag 4d": {"electrons_per_atom": 9.7, "centre_eV": -4.99, "lower_mark_eV": -5.1, "upper_mark_eV": -4.8}}, "states_at_the_fermi_level_per_eV_per_atom": 1.11, "mean_states_per_eV_per_atom_in_ranges_from_the_fermi_level": {"−1.5 to 0 eV": 1.3, "−0.3 to 0 eV": 1.02, "0 to 0.3 eV": 0.97, "0 to 1.5 eV": 1.57}, "shares_at_the_fermi_level_percent": {"La 5d": 79, "La 4f": 8, "Ag 4d": 1, "the rest": 12}, "states_at_the_fermi_level_per_eV_per_atom_of_its_element": {"La 5d": 1.05, "La 4f": 0.11, "Ag 4d": 0.074}}, "ground_state": {"method": "r²SCAN", "program": "our DFT code", "energy_above_hull_meV_per_atom": 23, "magnetic_order": "ferrimagnetic"}, "notes_on_the_results": {"notes": ["Within 1.5 eV of the Fermi level the density of states, per eV and atom and averaged over about 0.1 eV, is highest (2.94) at the upper end of that range. Within 1.5 eV of the Fermi level it is lowest (0.95) at −0.20 eV.", "The remaining notes are on the crystal's structure and ground state.", "The crystal lies 23 meV per atom above another structure of this formula, one from Alexandria in space group P4/mmm."]}, "run_times": {"this_property": ["Our DFT code, r²SCAN single point with density of states, 2 runs (6 atoms, 500 k-points, 2,592-point k-mesh for the density of states, spin-polarised): 4.3 to 7.6 min each on 16 vCPUs (AMD EPYC)."]}}